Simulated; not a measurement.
{"formula": "LaNi5P2", "space_group": "Immm", "property": "electric field gradients and quadrupole couplings", "method": {"name": "r²SCAN", "program": "our DFT code", "known_error": "In our tests on 74 crystals, 83 quadrupole couplings of various elements lay typically 10% from the measured ones, and within 25% four times in five, though small ones can be far off."}, "notes": ["The gradients are for atoms at rest. Vzz is the tensor's principal value of largest size. A coupling is the size of eQVzz/h, for the isotope's tabulated quadrupole moment Q (Stone, IAEA, INDC(NDS)-0833, 2021). A site's number counts its element's sites in the structure's order."], "caution": "Some of these results are doubtful; see the notes after them.", "structure": {"cell": {"a": 3.746, "b": 6.393, "c": 9.032}, "sites": [["La", "2a", 0, 0, 0], ["Ni", "2d", 0.5, 0, 0.5], ["Ni", "8l", 0, 0.1874, 0.3415], ["P", "4j", 0.5, 0, 0.262]], "relaxed_in": "r²SCAN", "starting_structure": "a calculated one from the Alexandria database"}, "values": {"sites": {"La": {"Vzz_1e21_V_per_m2": 4.28, "asymmetry": 0.22, "Vzz_axis": "along b (towards a neighbouring Ni)", "isotope": "139La", "quadrupole_coupling_size_MHz": 21.3, "highest_NQR_line_MHz": 4.54}, "Ni1": {"Vzz_1e21_V_per_m2": -2.46, "asymmetry": 0.45, "isotope": "61Ni", "quadrupole_coupling_size_MHz": 9.62, "highest_NQR_line_MHz": 4.97}, "Ni2": {"Vzz_1e21_V_per_m2": 1.76, "asymmetry": 0.7, "isotope": "61Ni", "quadrupole_coupling_size_MHz": 6.9, "highest_NQR_line_MHz": 3.72}, "P": {"Vzz_1e21_V_per_m2": -2.43, "asymmetry": 0.76}}}, "ground_state": {"method": "r²SCAN", "program": "our DFT code", "energy_above_hull_meV_per_atom": 23, "magnetic_order": "none"}, "notes_on_the_results": {"notes": ["The gradient at Ni1 and Ni2 is less sure than the known error says. In our repeats of gradients over 0.3 × 10²¹ V/m² that passed our other checks, our DFT code's and VASP's sizes differed by over a quarter at 17 of 48 sites of Ni and 12 of 44 of Ir, against 4% of all others.", "At Ni1, Ni2 and P, a coarser mesh of k-points may change the gradient by up to a quarter, or by 0.04 × 10²¹ V/m² where it is small."]}, "run_times": {"this_property": ["Our DFT code, r²SCAN single point with electric field gradients, 2 runs (8 atoms): 12 s (1,728 k-points) and 29 s (3,645 k-points) on 16 vCPUs (AMD EPYC)."]}}